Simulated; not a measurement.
{"step": "CH3OH* → CH3O* + H*", "covered_by": "acac*, 3 in the cell, or 1.9 a nm²", "abbreviations": {"acac": "acetylacetonate, C5H7O2"}, "face": "Rh(111)", "about": "Part of a network of reactions for the thermal atomic layer deposition of Rh on itself. The slab was cut from the crystal at rev-vdW-DF2's lattice (a = 3.811 Å), and is 6.6 Å thick, with its lowest 50% of atoms held. In rev-vdW-DF2's tests of this slab with Cl, CO and an adatom, a finer k-mesh than the energies' moved an energy of adsorption by up to 0.01 eV (0.6%), a wider cell (where the site was the same) by 0.04 eV (2.1%), and more held layers by 0.06 eV (3.0%), where the percentages are of those energies' mean size. The clean slab has no moment in rev-vdW-DF2, but r²SCAN+rVV10 has a magnetic state that is 3 meV an atom lower, which isn't used.", "method": "Plane-wave PAW DFT in our DFT code. rev-vdW-DF2 made the structures and vibrations, from starts that learned potentials proposed, and r²SCAN+rVV10, optB88-vdW and RPBE are single points on those structures. optB88-vdW is close kin to rev-vdW-DF2, so their agreement shows little. RPBE has no dispersion, so it binds large fragments too weakly, to the slab and to each other. A star marks what is adsorbed. Energies are electronic, with no zero-point energy unless they say so. PET-MAD ran with D3 dispersion. The slab is Rh100, with its lowest 50 atoms held, in a cell of 1.57 nm² by 25 Å, with a dipole correction. Its k-mesh is 2×2 shifted for structures and 3×3 for energies, which are extrapolated from a Gaussian smearing of 0.2 eV. Each energy had a search for lower electronic states. rev-vdW-DF2's also tested for a magnet, and the other methods have spin only where it found one. In a bond or a structure the slab's atoms are marked (s) and the layer's (l), and z is from the slab's highest atom under the layer alone. Atoms count as bonded within 1.22 times the sum of their covalent radii plus 0.1 Å, and hollows of different stacking aren't told apart. Wavenumbers are with the slab held still, so by the reduced mass the stretch of a bond to one of its atoms is too low, by up to about half where that atom is much the lighter. The layer is held still too, so the stretch of a heavy atom's bond to one of its light atoms can be several times too low. The layer's copies are spectators, and whatever the equation names is added to them. Every structure has that same count, which stay whole on the slab but are arranged anew, and its energy is taken against the layer alone, as its own search arranged it, which needn't be the lowest way. What is added can squeeze the spectators into the rest of a small cell, which can cost more than on a wide face at this coverage. Only a metal atom that is added, bare or in a complex, may bond to spectators, and not if one of its ligands is their like. Any other bond to one counts as another species, and so as another step. Whether such a layer would form, or last at a process's temperature, isn't tested here. Each reactant and product is at its lowest found, in a cell of its own with the whole layer.", "the_layer_alone_in_rev-vdW-DF2": {"copies_by_their_bonds": {"C to 1 Rh (×3); O to 1 Rh; O to 2 Rh": 3}}, "search": "The learned potential PET-MAD began 18 scans and 40 guesses with the bonds half made, tried tops in 64 further arrangements of the spectators, and refined the lowest. DFT tried 3 of its lowest paths, and a lower one may exist. Moves between sites, of the spectators too, are taken to be faster than the step.", "known_errors": ["Against 15 barriers of small molecules on Ru, Rh, Ir and NiAl, derived from measurements (three are those of functionals that match molecular beams, one of them RPBE), the mean absolute error was 0.41 eV (46% of the mean size) in rev-vdW-DF2, 0.50 (55%) in r²SCAN+rVV10, 0.35 (39%) in optB88-vdW and 0.16 (18%) in RPBE. On average rev-vdW-DF2 put the 7 from the gas 0.56 eV (77%) too low, the 5 splittings on the surface 0.29 eV (31%) too low and the 3 recombinations 0.28 eV (22%) too high. In rev-vdW-DF2, 29 differences between them of over 0.2 eV (0.87 on average) were 58% off, and 86% had the right sign. So rev-vdW-DF2 missed our pass mark (0.2 eV and 25%, with differences under 50% off and 85% right in sign). RPBE met it. Trends between faces are barely tested. No measured case had a halogen, a precursor or a large ligand, or was on Mo or a silicide.", "That check is of clean faces. Among spectators only two values were checked, water's binding among O on Ru and CO's barrier to burning among O on Rh (with 0.44 of a layer, against the measured 0.5), and the mean absolute error was 0.18 eV (20% of the mean size) in rev-vdW-DF2, 0.33 (37%) in r²SCAN+rVV10, 0.18 (21%) in optB88-vdW and 0.27 (30%) in RPBE. These are too few for a pass.", "A lower arrangement may exist. A fragment that is no step's reactant has seldom had such a start.", "Of 161 random states and tops on covered faces, a search twice as long from another seed found one lower by over 0.1 eV for 29 (18%), by 1.12 eV at most, and only a higher one for 25. It found one for 1 of the 2 that had none.", "In 14 random cases with no spin in the narrower cells, VASP's r²SCAN+rVV10 gave the saddles' heights over their two ends within 0.008 eV of this program's on average (1.0% of their mean size), and 0.04 eV at worst."], "outcome": "The top is a saddle that was converged on DFT's forces, with a negative curvature along its mode. DFT relaxations from its two sides gave the structures before and after it. Those could stop at 0.05 eV/Å, so either may be a shelf and no true minimum.", "top_above_the_reactants_eV": {"covered": {"rev-vdW-DF2": 1.09, "r²SCAN+rVV10": 1.15, "optB88-vdW": 1.15, "RPBE": 1.26, "range": "0.17 eV, 15% of their mean size (0.06 eV without RPBE)"}, "clean": {"rev-vdW-DF2": 0.81, "r²SCAN+rVV10": 0.86, "optB88-vdW": 0.85, "RPBE": 0.93}}, "top_above_the_free_molecule_eV": {"covered": {"rev-vdW-DF2": 0.14, "r²SCAN+rVV10": 0.01, "optB88-vdW": 0.11, "RPBE": 1.21, "range": "1.20 eV, 327% of their mean size (0.13 eV without RPBE)", "signs": "too near zero to tell"}, "clean": {"rev-vdW-DF2": 0.15, "r²SCAN+rVV10": 0.03, "optB88-vdW": 0.15, "RPBE": 0.91}}, "top_above_the_products_eV": {"covered": {"rev-vdW-DF2": 0.91, "r²SCAN+rVV10": 1.01, "optB88-vdW": 0.93, "RPBE": 1.04, "range": "0.13 eV, 13% of their mean size (0.10 eV without RPBE)"}, "clean": {"rev-vdW-DF2": 1.01, "r²SCAN+rVV10": 1.15, "optB88-vdW": 1.0, "RPBE": 0.89}}, "reaction_energy_eV": {"covered": {"rev-vdW-DF2": 0.18, "r²SCAN+rVV10": 0.14, "optB88-vdW": 0.22, "RPBE": 0.22, "range": "0.08 eV, 42% of their mean size (0.08 eV without RPBE)", "signs": "agree"}, "clean": {"rev-vdW-DF2": -0.2, "r²SCAN+rVV10": -0.3, "optB88-vdW": -0.15, "RPBE": 0.04}}, "rise_of_the_top_from_the_clean_face_eV": {"rev-vdW-DF2": -0.01, "r²SCAN+rVV10": -0.03, "optB88-vdW": -0.04, "RPBE": 0.31, "range": "0.35 eV, of values near zero (0.03 eV without RPBE)", "signs": "differ, but only by RPBE's"}, "rates": {"about": "By transition-state theory, at kT/h over the highest in free energy of the top and the two sides, with no tunnelling, diffusion or count of equivalent paths. Where two fragments meet, a constant is per site, and is to be multiplied by both coverages. The adsorbate's atoms vibrate harmonically on a rigid slab, with imaginary modes and those under 50 cm⁻¹ raised to that, which understates the entropy of what is loosely bound. They leave out the layer's own vibrations and the entropy of its arrangements.", "°C": [200, 300, 400], "forward": {"rev-vdW-DF2_zero_point_change_to_the_top_eV": -0.25, "rev-vdW-DF2_prefactor_over_the_top_at_300_°C_per_s": "1.3e+13", "log10_rate_constant_per_s": {"rev-vdW-DF2": [4.1, 5.7, 6.9], "r²SCAN+rVV10": [3.5, 5.3, 6.5], "optB88-vdW": [3.5, 5.2, 6.5], "RPBE": [2.3, 4.3, 5.7], "range": [1.8, 1.4, 1.2], "range_without_RPBE": [0.6, 0.5, 0.4]}}, "backward": {"rev-vdW-DF2_zero_point_change_to_the_top_eV": -0.09, "rev-vdW-DF2_prefactor_over_the_top_at_300_°C_per_s": "1.3e+13", "log10_rate_constant_per_s": {"rev-vdW-DF2": [4.3, 5.9, 7.0], "r²SCAN+rVV10": [3.2, 5.0, 6.3], "optB88-vdW": [4.1, 5.7, 6.9], "RPBE": [2.9, 4.8, 6.1], "range": [1.4, 1.1, 0.9], "range_without_RPBE": [1.1, 0.9, 0.7]}}, "from_the_gas": {"about": "Of an ideal gas that is trapped at every collision, and then either leaves or takes this step, on 15 sites a nm². It assumes a free way to where the path begins, which may be a ready hole in the layer, so the real chance may be orders of magnitude lower.", "collisions_per_site_and_s_at_10_Pa": [14000.0, 13000.0, 12000.0], "log10_chance_per_collision_if_the_way_in_is_free": {"rev-vdW-DF2": [-3.4, -3.4, -3.3], "r²SCAN+rVV10": [-2.0, -2.2, -2.3], "optB88-vdW": [-3.1, -3.1, -3.0], "RPBE": [-14.9, -12.8, -11.3], "range": [12.9, 10.6, 9.0], "range_without_RPBE": [1.4, 1.2, 1.0]}}}, "in_rev-vdW-DF2": {"apart": {"CH3OH*": "O to 1 Rh", "CH3O*": "O to 3 Rh", "H*": "H to 3 Rh"}, "along_the_path": {"before": {"eV_against_the_top_on_the_structures_mesh": -0.74, "parting_O5–H6_Å": 0.98, "bonded": "O to 1 Rh"}, "top": {"eV_against_the_top_on_the_structures_mesh": 0.0, "parting_O5–H6_Å": 1.53, "bonded": "O to 1 Rh; H to 2 Rh"}, "after": {"eV_against_the_top_on_the_structures_mesh": -0.27, "parting_O5–H6_Å": 2.24, "bonded": "H to 1 Rh; O to 1 Rh; H to 3 Rh"}}, "at_the_top": {"bonds_to_the_slab_Å": {"O5–Rh(s)": [2.11], "H6–Rh(s)": [1.8, 1.99]}, "own_bonds_Å": {"C1–H2": 1.11, "C1–H3": 1.11, "C1–H4": 1.1, "C1–O5": 1.42}, "bader_charge_e": -0.33, "bader_charges_e": {"C1": 0.47, "H2": 0.0, "H3": 0.0, "H4": 0.04, "O5": -0.94, "H6": 0.09}, "work_function_eV": {"the_layer_alone": 4.37, "with_it": 4.37}, "wavenumbers_cm-1": "765i 36 118 150 216 288 346 594 888 980 1107 1111 1384 1404 1419 2800 2909 2978", "to_the_nearest_spectators_Å": ["H6–H(l) 2.25", "O5–H(l) 2.25", "O5–H(l) 2.42"], "structure_Å": "C1 0.00 0.00 2.75; H2 -0.41 -0.42 3.69; H3 -0.82 0.55 2.24; H4 0.80 0.72 2.98; O5 0.50 -1.07 1.97; H6 -0.59 -1.55 1.01; Rh(s) 0.89 -0.81 -0.09; Rh(s) -1.85 -0.85 -0.08; H(l) -1.55 -2.81 2.61; H(l) 2.53 -0.88 2.92; H(l) 1.44 -3.23 2.52"}}, "notes": ["Some of the clean face's values are from a cell of another width."], "doubts": ["The barrier to getting through the layer from the gas has no estimate here, and may be what limits this step."], "run_times": ["a search for a fragment's layers with the learned potential PET-MAD (226 atoms): 5,466 s on 16 vCPUs (AMD EPYC).", "anneals by molecular dynamics, and relaxations with a learned potential, and not DFT (142 atoms): 129 s on one shared H100.", "relaxations with a learned potential, and not DFT (142 atoms): 2 s on one shared H100.", "rev-vdW-DF2 relaxation of a slab in our DFT code, 4 runs (142 atoms): 173 to 250 s each on 16 vCPUs (AMD EPYC).", "a run of our DFT code that needed more memory (142 atoms): 953 s on 16 vCPUs (AMD EPYC).", "rev-vdW-DF2 single point on a slab in our DFT code, with a search for lower electronic states (142 atoms): 484 s on 32 vCPUs (AMD EPYC).", "a search for a fragment's poses with the learned potential PET-MAD (106 atoms): 303 s on 16 vCPUs (AMD EPYC).", "a search for a step's saddles with the learned potential PET-MAD, 2 runs (106 to 148 atoms): 1,226 to 3,433 s each on 16 vCPUs (Intel Xeon).", "a search for a fragment's poses among spectators with the learned potential PET-MAD (148 atoms): 599 s on 16 vCPUs (AMD EPYC).", "rev-vdW-DF2 search for a saddle and its ends in our DFT code, with the learned potential PET-MAD choosing the steps (148 atoms): 3,017 s on 16 vCPUs (Intel Xeon).", "rev-vdW-DF2 single point on a slab in our DFT code, with a search for lower electronic states, 3 runs (142 to 148 atoms): 87 to 1,897 s each on 16 vCPUs (AMD EPYC, Intel Xeon).", "r²SCAN+rVV10 single point on a slab in our DFT code, with a search for lower electronic states, 2 runs (142 to 148 atoms): 380 to 516 s each on 16 vCPUs (AMD EPYC).", "optB88-vdW single point on a slab in our DFT code, with a search for lower electronic states, 2 runs (142 to 148 atoms): 134 to 153 s each on 16 vCPUs (AMD EPYC).", "RPBE single point on a slab in our DFT code, with a search for lower electronic states, 2 runs (142 to 148 atoms): 143 to 352 s each on 16 vCPUs (AMD EPYC, Intel Xeon).", "rev-vdW-DF2 force constants of an adsorbate by finite differences in our DFT code (148 atoms): 2,548 s on 16 vCPUs (Intel Xeon)."]}